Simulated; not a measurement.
{"material": "Cd(0001) on Mo₂C(110) (ζ-Fe₂N structure)", "family": "metal films on conducting carbides and nitrides", "design": {"metal": "Cd(0001)", "substrate": "Mo2C(110)"}, "interface": "Cd(0001) on Mo₂C(110) (ζ-Fe₂N structure)", "metal_structure": "hcp", "model": "A clean film on a clean face, at 0 K. It is strained to a common cell with at least six of its atoms to a layer, and never to a smaller one or a multiple of that, even where the two lattices match, so it usually meets the face at many different sites. The work of adhesion is the work to part them, or twice the metal's surface energy if that is less. The contact angle follows from it by the Young–Dupré equation.", "method": "r²SCAN+rVV10 with PAW at 450 eV, in the DFT code. The learned potential PET-MAD searched for the face's reconstruction and the film's placing, and DFT relaxed the lowest that it found, with the ceramic's lower half held and the film's outer layers rigid. There is no dipole correction. Each material's crystal and surface energy, and an insulator's band edges, were calculated once beforehand, and aren't among this design's timed runs.", "check_against_measurements": {"summary": "The work of adhesion was compared with published wetting, mostly read at second hand (Samsonov 1980, Xiao 1996, Nicholas 1998, Frage 2002, and others). Nearly all is of liquid drops, whose works were divided by 0.78, the median ratio of the liquids' measured tensions to the calculated surface energies. Only six pairs on these crystals were scored, too few for a verdict. Changes between Ag, Cu, Co and Ni on TiN were 0.89 J/m² off, against 1.68 for predicting none. The one change of substrate was 2.7 J/m² off, against a single doubtful angle for Co on ZrN, so the least change is supported only for a change of metal. On TiN and TiC, Ag, Cu, Co and Sn came out 0.5 to 1.2 J/m² too high. Pairs that reacted in the laboratory or were disputed were left out, though some are allowed here, such as Co on TiC. The angle was not scored, and the height is unchecked. Those six are all on the rock salt structure. Two that were found later, Cu on Mo₂C and Ag on Ti₂SnC, were missed by 0.1 and 0.2 J/m². The second was calculated to wet fully, so its value is just twice silver's surface energy. The other structures are unchecked, as are films of Sb, Bi and compounds.", "properties": {"work of adhesion": {"bar": "missed, with an error in a change of 1.30 J/m² where at most 0.45 was allowed, on 4 independent changes where 8 were needed", "least_change_taken_as_resolved": "1.5 J/m²"}}}, "caution": "Some of these results are doubtful; see the notes after them.", "work_of_adhesion_J_per_m2": 0.92, "work_to_part_J_per_m2": 2.45, "work_to_part_before_sides_relax_J_per_m2": 3.22, "work_to_part_by_PET_MAD_J_per_m2": 1.88, "given_back_as_sides_relax_J_per_m2": {"film": 0.46, "ceramic": 0.3}, "contact_angle_degrees": 0, "metal_surface_energy_J_per_m2": 0.46, "ceramic_surface_energy_mean_of_both_faces_J_per_m2": 3.33, "first_layer_above_highest_ceramic_atom_angstrom": 1.94, "first_layer_to_nearest_ceramic_atom": {"Cd–Mo": {"least_angstrom": 2.81, "mean_angstrom": 2.89, "film_atoms": 10, "film_atoms_near_the_least": 10, "near_means_within_angstrom": 0.35}, "Cd–C": {"least_angstrom": 2.45, "mean_angstrom": 3.34, "film_atoms": 10, "film_atoms_near_the_least": 3, "near_means_within_angstrom": 0.35}}, "in_the_top_angstrom_of_a_cell_of_the_bare_face": "4 Mo and 2 C", "area_angstrom2": 79.7, "film_principal_strains": [0.0326, 0.0108], "angle_as_laid_between_film_shortest_in_plane_bond_and_face_shortest_repeat_degrees": 30.5, "k_mesh": [5, 2, 1], "crystals": ["Mo₂C is indexed in Pbcn, with a = 4.718 Å, b = 6.040 Å, c = 5.197 Å, as DFT relaxed it. It started from the Materials Project's entry mp-1552, which PET-MAD relaxed first."], "structure_relaxed_by_PET_MAD": {"cell_angstrom": [[0.0, 5.197, 0.0], [-15.329, 0.0, 0.0], [0.0, 0.0, 31.434]], "elements": ["Mo", "Mo", "Mo", "Mo", "Mo", "Mo", "Mo", "Mo", "C", "C", "C", "C", "C", "C", "C", "C", "Mo", "Mo", "Mo", "Mo", "Mo", "Mo", "Mo", "Mo", "Mo", "Mo", "Mo", "Mo", "Mo", "Mo", "Mo", "Mo", "C", "C", "C", "C", "C", "C", "C", "C", "Mo", "Mo", "Mo", "Mo", "Mo", "Mo", "Mo", "Mo", "Mo", "Mo", "Mo", "Mo", "Mo", "Mo", "Mo", "Mo", "C", "C", "C", "C", "C", "C", "C", "C", "Mo", "Mo", "Mo", "Mo", "Mo", "Mo", "Mo", "Mo", "Cd", "Cd", "Cd", "Cd", "Cd", "Cd", "Cd", "Cd", "Cd", "Cd", "Cd", "Cd", "Cd", "Cd", "Cd", "Cd", "Cd", "Cd", "Cd", "Cd", "Cd", "Cd", "Cd", "Cd", "Cd", "Cd", "Cd", "Cd", "Cd", "Cd", "Cd", "Cd", "Cd", "Cd", "Cd", "Cd", "Cd", "Cd", "Cd", "Cd"], "positions_angstrom": [[-3.366, 2.209, 5.5], [-11.03, 2.209, 5.5], [-7.199, 0.388, 5.5], [-14.864, 0.388, 5.5], [-0.824, 3.112, 6.356], [-8.489, 3.112, 6.356], [-4.656, 4.683, 6.356], [-12.32, 4.683, 6.356], [-2.696, 4.009, 5.951], [-10.36, 4.009, 5.951], [-6.528, 3.788, 5.952], [-14.193, 3.788, 5.952], [-0.053, 1.306, 7.166], [-7.717, 1.306, 7.166], [-3.885, 1.293, 7.166], [-11.549, 1.293, 7.166], [-1.97, 0.374, 7.127], [-9.634, 0.374, 7.127], [-5.802, 2.224, 7.127], [-13.467, 2.224, 7.127], [-6.932, 4.766, 8.102], [-14.597, 4.766, 8.102], [-3.101, 3.03, 8.102], [-10.766, 3.03, 8.102], [-0.57, 2.206, 8.992], [-8.235, 2.206, 8.992], [-4.404, 0.393, 8.992], [-12.068, 0.393, 8.992], [-5.556, 3.013, 9.909], [-13.221, 3.013, 9.909], [-1.724, 4.783, 9.909], [-9.388, 4.783, 9.909], [-7.485, 3.898, 9.95], [-15.149, 3.898, 9.95], [-3.652, 3.898, 9.95], [-11.317, 3.898, 9.95], [-4.82, 1.297, 10.861], [-12.481, 1.296, 10.853], [-0.981, 1.302, 10.847], [-8.644, 1.31, 10.85], [-6.742, 0.392, 10.924], [-14.404, 0.394, 10.912], [-2.909, 2.191, 10.895], [-10.57, 2.202, 10.905], [-4.08, 4.791, 11.812], [-11.74, 4.8, 11.818], [-0.242, 2.994, 11.816], [-7.895, 2.999, 11.829], [-5.337, 2.196, 12.7], [-12.957, 2.211, 12.7], [-1.452, 0.386, 12.699], [-9.129, 0.398, 12.691], [-6.464, 4.858, 13.703], [-14.15, 4.809, 13.693], [-2.628, 2.931, 13.63], [-10.302, 2.992, 13.652], [-4.569, 3.903, 13.676], [-12.22, 3.918, 13.708], [-0.728, 3.89, 13.72], [-8.373, 3.891, 13.703], [-1.844, 1.304, 14.652], [-9.535, 1.345, 14.57], [-5.71, 1.276, 14.714], [-13.361, 1.294, 14.606], [-15.281, 2.118, 14.499], [-7.589, 2.16, 14.627], [-3.779, 0.484, 14.491], [-11.442, 0.478, 14.532], [-1.401, 4.731, 15.486], [-8.871, 4.871, 15.439], [-4.823, 2.927, 15.422], [-12.68, 2.972, 15.482], [-1.219, -0.053, 18.304], [0.162, 2.756, 17.341], [-4.143, -0.116, 17.298], [-2.639, 2.369, 17.169], [-7.799, 0.984, 17.837], [-6.879, 3.665, 17.166], [-11.074, -0.12, 17.484], [-9.969, 2.505, 16.756], [-13.927, 0.19, 16.767], [-12.49, 2.601, 18.319], [-3.702, 1.1, 20.089], [-2.347, 3.698, 20.595], [-6.642, 1.16, 20.562], [-5.201, 3.625, 19.627], [-9.782, 1.258, 20.095], [-8.151, 3.786, 20.202], [-12.849, 1.073, 20.642], [-11.122, 3.86, 20.537], [-0.566, 1.315, 20.631], [-14.46, 3.849, 20.27], [-2.131, 0.278, 23.148], [-0.598, 2.877, 23.148], [-5.196, 0.278, 23.148], [-3.663, 2.877, 23.148], [-8.262, 0.278, 23.148], [-6.729, 2.877, 23.148], [-11.328, 0.278, 23.148], [-9.795, 2.877, 23.148], [-14.394, 0.278, 23.148], [-12.861, 2.877, 23.148], [-3.663, 1.144, 25.934], [-2.13, 3.743, 25.934], [-6.729, 1.144, 25.934], [-5.196, 3.743, 25.934], [-9.795, 1.144, 25.934], [-8.262, 3.743, 25.934], [-12.861, 1.144, 25.934], [-11.328, 3.743, 25.934], [-0.598, 1.144, 25.934], [-14.394, 3.743, 25.934]]}, "structure_relaxed_by_DFT": {"cell_angstrom": [[0.0, 5.197, 0.0], [-15.329, 0.0, 0.0], [0.0, 0.0, 31.434]], "elements": ["Mo", "Mo", "Mo", "Mo", "Mo", "Mo", "Mo", "Mo", "C", "C", "C", "C", "C", "C", "C", "C", "Mo", "Mo", "Mo", "Mo", "Mo", "Mo", "Mo", "Mo", "Mo", "Mo", "Mo", "Mo", "Mo", "Mo", "Mo", "Mo", "C", "C", "C", "C", "C", "C", "C", "C", "Mo", "Mo", "Mo", "Mo", "Mo", "Mo", "Mo", "Mo", "Mo", "Mo", "Mo", "Mo", "Mo", "Mo", "Mo", "Mo", "C", "C", "C", "C", "C", "C", "C", "C", "Mo", "Mo", "Mo", "Mo", "Mo", "Mo", "Mo", "Mo", "Cd", "Cd", "Cd", "Cd", "Cd", "Cd", "Cd", "Cd", "Cd", "Cd", "Cd", "Cd", "Cd", "Cd", "Cd", "Cd", "Cd", "Cd", "Cd", "Cd", "Cd", "Cd", "Cd", "Cd", "Cd", "Cd", "Cd", "Cd", "Cd", "Cd", "Cd", "Cd", "Cd", "Cd", "Cd", "Cd", "Cd", "Cd", "Cd", "Cd"], "positions_angstrom": [[-3.366, 2.209, 5.5], [-11.03, 2.209, 5.5], [-7.199, 0.388, 5.5], [-14.864, 0.388, 5.5], [-0.824, 3.112, 6.356], [-8.489, 3.112, 6.356], [-4.656, 4.683, 6.356], [-12.32, 4.683, 6.356], [-2.696, 4.009, 5.951], [-10.36, 4.009, 5.951], [-6.528, 3.788, 5.952], [-14.193, 3.788, 5.952], [-0.053, 1.306, 7.166], [-7.717, 1.306, 7.166], [-3.885, 1.293, 7.166], [-11.549, 1.293, 7.166], [-1.97, 0.374, 7.127], [-9.634, 0.374, 7.127], [-5.802, 2.224, 7.127], [-13.467, 2.224, 7.127], [-6.932, 4.766, 8.102], [-14.597, 4.766, 8.102], [-3.101, 3.03, 8.102], [-10.766, 3.03, 8.102], [-0.57, 2.206, 8.992], [-8.235, 2.206, 8.992], [-4.404, 0.393, 8.992], [-12.068, 0.393, 8.992], [-5.556, 3.013, 9.909], [-13.221, 3.013, 9.909], [-1.724, 4.783, 9.909], [-9.388, 4.783, 9.909], [-7.485, 3.898, 9.95], [-15.149, 3.898, 9.95], [-3.652, 3.898, 9.95], [-11.317, 3.898, 9.95], [-4.816, 1.294, 10.87], [-12.475, 1.297, 10.863], [-0.976, 1.305, 10.853], [-8.641, 1.31, 10.863], [-6.747, 0.41, 10.9], [-14.409, 0.404, 10.898], [-2.915, 2.178, 10.881], [-10.576, 2.19, 10.894], [-4.08, 4.784, 11.808], [-11.736, 4.797, 11.814], [-0.247, 2.998, 11.818], [-7.9, 3.008, 11.821], [-5.372, 2.197, 12.703], [-13.004, 2.226, 12.696], [-1.492, 0.382, 12.693], [-9.163, 0.385, 12.694], [-6.508, 4.852, 13.648], [-14.19, 4.807, 13.682], [-2.668, 2.943, 13.607], [-10.338, 2.982, 13.636], [-4.604, 3.912, 13.666], [-12.25, 3.93, 13.693], [-0.763, 3.877, 13.705], [-8.407, 3.869, 13.701], [-1.908, 1.293, 14.602], [-9.582, 1.311, 14.554], [-5.768, 1.273, 14.682], [-13.401, 1.326, 14.578], [-15.329, 2.121, 14.516], [-7.648, 2.147, 14.637], [-3.835, 0.484, 14.508], [-11.493, 0.474, 14.546], [-1.353, 4.755, 15.464], [-8.874, 4.854, 15.43], [-4.898, 2.941, 15.391], [-12.665, 2.984, 15.466], [-1.25, -0.004, 18.249], [0.173, 2.813, 17.332], [-4.197, -0.163, 17.287], [-2.591, 2.324, 16.882], [-7.944, 0.847, 17.893], [-6.928, 3.539, 17.234], [-11.109, -0.143, 17.465], [-9.973, 2.482, 16.706], [-13.942, 0.202, 16.689], [-12.471, 2.542, 18.276], [-3.652, 1.155, 19.958], [-2.277, 3.699, 20.544], [-6.598, 1.183, 20.478], [-5.19, 3.746, 19.774], [-9.812, 1.236, 20.199], [-8.183, 3.782, 20.202], [-12.872, 1.04, 20.581], [-11.172, 3.833, 20.477], [-0.562, 1.258, 20.606], [-14.469, 3.794, 20.227], [-2.115, 0.278, 23.042], [-0.582, 2.877, 23.042], [-5.181, 0.278, 23.042], [-3.648, 2.877, 23.042], [-8.247, 0.278, 23.042], [-6.714, 2.877, 23.042], [-11.312, 0.278, 23.042], [-9.78, 2.877, 23.042], [-14.378, 0.278, 23.042], [-12.845, 2.877, 23.042], [-3.648, 1.144, 25.828], [-2.115, 3.743, 25.828], [-6.714, 1.144, 25.828], [-5.181, 3.743, 25.828], [-9.78, 1.144, 25.828], [-8.247, 3.743, 25.828], [-12.845, 1.144, 25.828], [-11.312, 3.743, 25.828], [-0.582, 1.144, 25.828], [-14.378, 3.743, 25.828]]}, "work_of_adhesion_is_capped": "The calculated work to part is larger than the metal's own work of cohesion, so the work of adhesion is the latter. The work to part is the interface's, and a margin of under about 0.1 J/m² doesn't settle which would break first.", "notes_on_the_results": {"warnings": ["The first layer's atoms have moved sideways against one another by 0.6 Å in rms, so that layer has turned or rearranged under the rest of the film, and the results are for that structure. In PET-MAD this placing takes 1.88 J/m² to part, against a median of 1.93 for all 16."]}, "run_times": ["search of a film's placings with PET-MAD (112 atoms): 99 s on 16 vCPUs (AMD EPYC).", "r²SCAN+rVV10 relaxation of a slab, 5 runs (40 to 112 atoms): 78 to 823 s each on 16 vCPUs (AMD EPYC, Intel Xeon)."]}